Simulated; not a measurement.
{"formula": "Mg3TeO6", "space_group": "R-3", "property": "phonon spectrum", "method": {"name": "harmonic phonons by finite displacements in r²SCAN", "program": "The DFT code for the forces and phonopy 4.13 for the interpolation, with our own scripts for the force constants and sums", "known_error": "In our tests of r²SCAN on insulators without moments, the highest optical frequency at Γ, without any longitudinal shift, was typically 1.3% from the measured one (91 crystals) and the entropy at 298 K 1.2% (62), with nine in ten within about 6 and 4%, but one soft polar mode was 30% too low."}, "notes": ["The force constants are from frozen waves at 4 distinct wavevectors, on a superlattice that is at least 12 Å across.", "The LO–TO splitting is from Born charges and ε∞ found by perturbation theory with r²SCAN.", "The optical frequencies at Γ are without the shift of the longitudinal modes.", "The sums over the modes are given whether or not the crystal survives to each temperature, and leave out anharmonicity and thermal expansion.", "An instability between the calculated wavevectors could be missed, as could a weak one to a uniform strain.", "The Debye temperature is that of a Debye spectrum with the same mean frequency, and can lie far from the usual one, which rests on the sound waves.", "The dispersion's lines are in the reciprocal axes of the conventional cell, and run from Γ up to the wave that doubles the primitive cell. A point with * is interpolated, which is least sure for the lowest branches, and can make a real mode imaginary. At ζ = 0 the longitudinal modes have their shift for that direction.", "Wavevectors q are in the reciprocal axes of the conventional cell.", "The values leave out spin–orbit coupling.", "The remaining notes are on the crystal's structure and ground state.", "The gap in r²SCAN is typically 20 to 30% too narrow, by our tests."], "caution": "The crystal's structure or ground state is in some doubt; see the notes after the results.", "values": {"has_imaginary_modes": false, "highest_frequency_cm-1": 802, "optical_frequencies_at_gamma_cm-1": [152, 152, 162, 207, 207, 218, 218, 250, 260, 261, 265, 265, 274, 274, 283, 287, 287, 292, 298, 315, 326, 326, 344, 344, 344, 371, 371, 375, 376, 376, 379, 393, 393, 429, 429, 434, 450, 450, 464, 471, 497, 497, 508, 508, 541, 642, 674, 674, 681, 681, 696, 696, 726, 728, 728, 770, 778], "highest_longitudinal_frequency_at_gamma_cm-1": 802, "frequencies_at_zone_boundary_cm-1": {"q = (1/2, 0, 1/2)": [104, 104, 108, 110, 162, 172, 203, 212, 215, 219, 228, 252, 254, 259, 260, 264, 274, 275, 292, 293, 297, 301, 313, 324, 326, 336, 339, 347, 361, 364, 366, 385, 386, 398, 401, 408, 432, 448, 448, 450, 465, 475, 484, 494, 502, 508, 539, 542, 642, 657, 681, 684, 696, 699, 713, 717, 767, 767, 780, 780], "q = (0, 1/2, 1)": [110, 118, 131, 138, 172, 186, 190, 193, 205, 218, 229, 240, 242, 250, 263, 272, 274, 283, 291, 295, 308, 311, 312, 333, 337, 340, 349, 353, 356, 361, 364, 370, 370, 379, 388, 402, 438, 439, 448, 461, 474, 481, 482, 493, 495, 520, 527, 543, 631, 646, 669, 686, 704, 715, 715, 724, 769, 770, 776, 779], "q = (0, 0, 3/2)": [146, 146, 147, 149, 155, 155, 174, 189, 189, 208, 208, 217, 263, 263, 271, 271, 283, 289, 310, 310, 311, 328, 328, 328, 328, 342, 342, 359, 359, 370, 371, 371, 374, 374, 392, 417, 432, 432, 432, 432, 435, 439, 510, 510, 514, 522, 522, 540, 637, 637, 654, 654, 716, 738, 738, 750, 750, 758, 775, 778]}, "dispersion_cm-1": {"(ζ, 0, 0)": {"ζ = 0": [0, 0, 0, 152, 153, 162, 207, 207, 218, 219, 250, 260, 261, 265, 265, 275, 283, 287, 287, 292, 295, 298, 315, 326, 344, 344, 344, 348, 371, 375, 376, 376, 377, 379, 393, 394, 429, 434, 450, 450, 464, 471, 497, 497, 499, 508, 541, 547, 642, 674, 681, 681, 694, 696, 726, 728, 728, 770, 778, 787], "ζ = 3/4*": [114, 115, 132, 141, 166, 174, 187, 202, 208, 217, 222, 230, 249, 252, 265, 269, 273, 284, 294, 298, 306, 314, 320, 323, 331, 336, 347, 355, 365, 369, 371, 375, 379, 383, 392, 396, 431, 439, 440, 449, 461, 479, 497, 499, 501, 515, 525, 541, 635, 652, 662, 667, 702, 718, 725, 735, 762, 766, 779, 780], "ζ = 3/2": [110, 118, 131, 138, 172, 186, 190, 193, 205, 218, 229, 240, 242, 250, 263, 272, 274, 283, 291, 295, 308, 311, 312, 333, 337, 340, 349, 353, 356, 361, 364, 370, 370, 379, 388, 402, 438, 439, 448, 461, 474, 481, 482, 493, 495, 520, 527, 543, 631, 646, 669, 686, 704, 715, 715, 724, 769, 770, 776, 779]}, "(ζ, ζ, 0)": {"ζ = 0": [0, 0, 0, 152, 153, 162, 207, 207, 218, 219, 250, 260, 261, 265, 265, 275, 283, 287, 287, 292, 295, 298, 315, 326, 344, 344, 344, 348, 371, 375, 376, 376, 377, 379, 393, 394, 429, 434, 450, 450, 464, 471, 497, 497, 499, 508, 541, 547, 642, 674, 681, 681, 694, 696, 726, 728, 728, 770, 778, 787], "ζ = 1/3*": [98, 106, 120, 137, 167, 176, 188, 201, 212, 219, 229, 243, 248, 259, 263, 265, 278, 285, 288, 296, 299, 306, 314, 328, 334, 343, 347, 349, 358, 361, 366, 378, 380, 387, 392, 406, 435, 436, 449, 456, 468, 479, 483, 495, 499, 514, 536, 542, 633, 651, 674, 686, 699, 703, 719, 728, 764, 770, 774, 781], "ζ = 1/2": [110, 118, 131, 138, 172, 186, 190, 193, 205, 218, 229, 240, 242, 250, 263, 272, 274, 283, 291, 295, 308, 311, 312, 333, 337, 340, 349, 353, 356, 361, 364, 370, 370, 379, 388, 402, 438, 439, 448, 461, 474, 481, 482, 493, 495, 520, 527, 543, 631, 646, 669, 686, 704, 715, 715, 724, 769, 770, 776, 779]}, "(0, 0, ζ)": {"ζ = 0": [0, 0, 0, 152, 152, 163, 207, 207, 218, 218, 250, 260, 261, 265, 265, 275, 275, 283, 287, 287, 293, 303, 315, 326, 326, 344, 344, 347, 371, 371, 376, 376, 379, 393, 393, 398, 429, 429, 450, 450, 464, 471, 497, 497, 508, 508, 527, 543, 674, 674, 681, 681, 682, 696, 696, 728, 728, 770, 778, 802], "ζ = 3/4*": [98, 98, 129, 146, 160, 160, 208, 208, 215, 228, 228, 236, 241, 241, 264, 269, 272, 272, 296, 296, 297, 308, 308, 338, 338, 339, 351, 356, 356, 361, 373, 373, 374, 396, 396, 399, 434, 434, 445, 445, 457, 488, 503, 503, 510, 510, 511, 535, 649, 649, 669, 669, 693, 713, 713, 748, 748, 764, 779, 791], "ζ = 3/2": [146, 146, 147, 149, 155, 155, 174, 189, 189, 208, 208, 217, 263, 263, 271, 271, 283, 289, 310, 310, 311, 328, 328, 328, 328, 342, 342, 359, 359, 370, 371, 371, 374, 374, 392, 417, 432, 432, 432, 432, 435, 439, 510, 510, 514, 522, 522, 540, 637, 637, 654, 654, 716, 738, 738, 750, 750, 758, 775, 778]}}, "density_of_states": {"bin_width_cm-1": 50, "percent_of_modes": [0, 1, 5, 5, 9, 13, 12, 13, 7, 8, 7, 0, 2, 5, 6, 6, 0]}, "mean_frequency_cm-1": 405, "mean_frequency_by_element_cm-1": {"Mg": 316, "Te": 272, "O": 472}, "debye_temperature_of_the_mean_frequency_K": 777, "widest_gap_cm-1": 84, "branch_groups": [{"branches": 36, "range_cm-1": [0, 417], "kinetic_energy_percent": {"Mg": 45, "O": 42, "Te": 12}}, {"branches": 12, "range_cm-1": [427, 547], "kinetic_energy_percent": {"O": 80, "Mg": 12}}, {"branches": 12, "range_cm-1": [631, 802], "kinetic_energy_percent": {"O": 93}}], "zero_point_energy_meV_per_atom": 75.3, "vibrational_free_energy_meV_per_atom": {"50 K": 75, "100 K": 75, "200 K": 69, "298 K": 56, "600 K": -16, "1000 K": -167}, "vibrational_entropy_J_per_K_mol_atoms": {"50 K": 0.4, "100 K": 2.5, "200 K": 9.0, "298 K": 15.3, "600 K": 29.9, "1000 K": 41.9}, "isochoric_heat_capacity_J_per_K_mol_atoms": {"50 K": 1.2, "100 K": 5.5, "200 K": 13.6, "298 K": 18.1, "600 K": 22.8, "1000 K": 24.1}, "isochoric_specific_heat_at_298_K_J_per_g_K": 0.609, "mean_on_site_force_constant_N_per_m": {"Mg": 157, "Te": 835, "O": 244}, "rms_displacement_along_one_axis_at_298_K_Å": {"Mg": 0.072, "Te": 0.052, "O": 0.074}, "rms_displacement_along_one_axis_at_0_K_Å": {"Mg": 0.05, "Te": 0.027, "O": 0.053}, "rms_displacement_by_axis_at_298_K_Å": {"Mg": {"c": 0.073, "perpendicular to c": 0.072}, "Te": {"c": 0.052, "perpendicular to c": 0.052}, "O": {"c": 0.074, "perpendicular to c": 0.074}}}, "measured": ["Measured: Debye temperature 320 K."], "structure": {"cell": {"a": 8.6, "c": 10.323}, "sites": [["Mg", "18f", 0.0404, 0.2654, 0.2111], ["Te", "3a", 0, 0, 0], ["Te", "3b", 0, 0, 0.5], ["O", "18f", 0.025, 0.1857, 0.8844], ["O", "18f", 0.0291, 0.2017, 0.4006]], "relaxed_in": "r²SCAN", "starting_structure": "a calculated one from the Materials Project"}, "ground_state": {"method": "r²SCAN", "program": "dft", "energy_above_hull_meV_per_atom": 0, "magnetic_order": "none"}, "notes_on_the_results": {"notes": ["The zone's boundary is listed only where a wave doubles the cell. The softest mode there has 49% of its kinetic energy on Te, 27% on O and 24% on Mg.", "The remaining notes are on the crystal's structure and ground state.", "Learned potentials relaxed some other structures of this formula and put them higher, and DFT didn't calculate them, so one may still be lower."]}, "run_times": {"this_property": ["r²SCAN single point, 23 runs (20 atoms, 4×4×4 k-mesh): 11 to 21 s each on 4 vCPUs (AMD EPYC), summing to 7.2 min.", "r²SCAN single point, 73 runs (40 atoms, 32 k-points): 12 to 29 s each on 16 vCPUs, summing to 19 min.", "r²SCAN DFPT permittivity and Born charges with their ground state (20 atoms, 54 k-points, further k-points of its own for the field's response): 11 s on 16 vCPUs (AMD EPYC).", "phonopy, phonon spectrum and thermal properties from given force constants (20 atoms): 6 s on 4 vCPUs (AMD EPYC).", "phonopy, phonon density of states from given force constants (20 atoms): 3 s on 4 vCPUs (AMD EPYC).", "phonopy, phonon dispersion from given force constants (20 atoms): 2 s on 4 vCPUs (AMD EPYC).", "Together these used 5.7 vCPU-hours."]}}